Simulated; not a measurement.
{"formula": "Cs4Ga2S5", "space_group": "P-1", "property": "spin–orbit splittings at the band edges", "method": {"name": "r²SCAN with spin–orbit coupling", "program": "dft", "known_error": "In our tests on 11 semiconductors with no atom heavier than tellurium, r²SCAN's split-off energies were typically 5% under the measured ones (in Carrier and Wei, arXiv:cond-mat/0403409), while its gaps are usually too narrow, and its spin splittings have had only one test against measurement (Sakano et al., arXiv:1205.3005)."}, "notes": ["The bands, and so the gap, were made self-consistent with spin–orbit coupling, with no atom moved.", "The crystal has an inversion, which with time reversal keeps every level twofold, so no band's spins are split.", "Coordinates of k are in the reciprocal axes of the conventional cell.", "The remaining notes are on the crystal's structure and ground state.", "The gap in r²SCAN+rVV10 is typically 20 to 30% too narrow, by our tests."], "values": {"r²SCAN_gap_without_the_coupling_eV": 3.36, "r²SCAN_gap_with_the_coupling_eV": 3.36, "valence_top_at": "Γ", "conduction_bottom_at": "near k = (0.33, 0.29, −0.04)", "valence_spin_splitting_meV": 0, "valence_spin_splitting_coefficient_α_eV_Å": 0, "conduction_spin_splitting_meV": 0, "conduction_spin_splitting_coefficient_α_eV_Å": 0}, "structure": {"cell": {"a": 7.558, "b": 9.06, "c": 10.751, "alpha": 76.5, "beta": 86.84, "gamma": 80.36}, "sites": [["Cs", "2i", 0.0472, 0.1104, 0.2481], ["Cs", "2i", 0.213, 0.576, 0.3704], ["Cs", "2i", 0.4211, 0.8221, 0.592], ["Cs", "2i", 0.4116, 0.7914, 0.995], ["Ga", "2i", 0.0945, 0.4126, 0.9019], ["Ga", "2i", 0.2732, 0.2204, 0.7099], ["S", "2i", 0.0968, 0.1637, 0.8982], ["S", "2i", 0.1458, 0.1921, 0.5361], ["S", "2i", 0.1948, 0.4561, 0.0862], ["S", "2i", 0.2617, 0.4827, 0.7218], ["S", "2i", 0.4488, 0.9096, 0.2638]], "relaxed_in": "r²SCAN+rVV10", "starting_structure": "a guess, made by putting other elements into another crystal's structure, and relaxing or resizing it with learned potentials"}, "ground_state": {"method": "r²SCAN+rVV10", "program": "dft", "energy_above_hull_meV_per_atom": 0, "magnetic_order": "none"}, "notes_on_the_results": {"notes": ["Without the coupling, neither edge is a threefold level that lies clear of the other bands, so no split-off energy is given."]}, "run_times": {"this_property": ["r²SCAN single point (22 atoms, 18 k-points): 30 s on 4 vCPUs (Intel Xeon).", "r²SCAN single point (22 atoms, 60 k-points): 19 s on 16 vCPUs (Intel Xeon).", "r²SCAN single point with band energies, 3 runs (22 atoms, 18 k-points): from 13 s (bands at 15 k-points) to 45 s (bands at 44 k-points) on 16 vCPUs, summing to 78 s.", "r²SCAN+SOC single point with band energies (22 atoms, 18 k-points, with a search for the band edges over many further k-points): 53 s on 16 vCPUs (Intel Xeon).", "Together these used 42 vCPU-minutes."]}}